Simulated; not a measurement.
{"material": "I4/mmm Mn₃Ga(001) on P-6m2 MoP(0001)", "family": "joints between two conductors", "design": {"substrate": "MoP", "film": "Mn3Ga", "fit": 1}, "method": "One abrupt interface between two stoichiometric slabs in vacuum, at 0 K, with the film strained to the substrate. Indices are on the axes of each space group's standard setting. Each crystal was relaxed beforehand in r²SCAN+rVV10 in VASP. The learned potential PET-MAD ranked its faces and endings, and with D3 chose the arrangement, and but for magnetic metals and some other magnets set the film's thinning and inner displacements and each slab's far face, which DFT holds as they are. r²SCAN+rVV10 in our DFT code (PAW, 480 eV, dipole correction) relaxed up to 6 Å on each side of the interface, and the same atoms of each slab alone, for up to three pairs of endings. The values are those of the pair with the highest work of separation less the cost of its two cuts, which is the potential's less what the bare slabs gain in DFT.", "check_against_measurements": {"summary": "The works were compared with published values for 30 pairs. The 6 pairs of solid elements, whose values rest on estimated surface energies, were 0.27 J/m² off (root mean square), but the 24 of a metal on a carbide, nitride or boride, mostly measured as liquid drops and then raised by 28% (the median by which the solid metals' calculated surface energies exceed their liquids' measured surface tensions), were 1.3 J/m² too high on average, and their differences hardly beat predicting none (1.15 against 1.26 J/m²). The work functions of 41 faces, nearly all of elements, were 0.31 eV off, and 0.11 eV too low on average. Works between other compounds, and the distance, are unchecked. About a fifth of the library was added after this comparison: most of its magnets, ordered alloys and semimetals, every crystal of over 24 atoms, and those with Pr, Nd or a noble gas.", "properties": {"work of separation": {"bar": "missed, with an error in a change of 1.18 J/m², against a bar of 0.45 and 1.44 for predicting no change", "least_change_taken_as_resolved": "1.45 J/m²"}, "contact potential": {"bar": "missed, with an error in a change of 0.41 eV, against a bar of 0.30 and 0.82 for predicting no change", "least_change_taken_as_resolved": "0.45 eV"}}}, "warnings": ["r²SCAN often makes a magnetic metal's moments too large, as it may Mn₃Ga's.", "Nothing tests how far the two crystals would react in time, or whether this interface could be grown. Other faces, endings or oxygen contents can give very different values."], "substrate": {"formula": "MoP", "space_group": "P-6m2", "lattice_lengths_A": [3.229, 3.229, 3.18], "face": "(0001)", "cells_in_the_ending": 1, "outer_planes_before_relaxing": "Mo, P at 1.6 Å", "on_the_relaxed_bare_face": "each element's outermost atom lies at a depth of 0.0 Å for Mo and 1.4 Å for P", "bare_work_function_eV": 4.25}, "film": {"formula": "Mn3Ga", "space_group": "I4/mmm", "lattice_lengths_A": [3.802, 3.802, 7.279], "face": "(001)", "cells_in_the_ending": 1, "outer_planes_before_relaxing": "Mn₂, MnGa at 1.8 Å", "on_the_relaxed_bare_face": "each element's outermost atom lies at a depth of 0.0 Å for Mn and 1.9 Å for Ga", "note": "The lattice lengths are the unstrained crystal's, and the bare levels the strained film's.", "bare_work_function_eV": 4.22}, "fit": "3 cells of Mn₃Ga(001) on 5 of MoP(0001), with [110] along [1-100], in 45.2 Å² and 88 atoms; the film is strained by +4.0% and +0.1% in the plane and −2.2% along its normal", "values": {"work_of_separation_J_per_m2": 4.79, "shortest_distance_across_A": 2.53, "contact_potential_eV": -0.02}, "standard_errors": {}, "definitions": {"work_of_separation_J_per_m2": "The energy to part the interface into two relaxed slabs, with the film still strained.", "shortest_distance_across_A": "The shortest distance between an atom of the substrate and one of the film.", "contact_potential_eV": "The film's work function less the substrate's, on the bare faces that join."}, "search": ["the learned potential PET-MAD, with D3's dispersion, relaxed 32 placings of 4 pairs of endings, and has a work of separation of 6.37 J/m² for this one", "MoP ends, before relaxing and in one cell of its face, in Mo, P at 1.6 Å", "Mn₃Ga ends, before relaxing and in one cell of its face, in Mn₂, MnGa at 1.8 Å", "the potential has no spin, and was given V in place of Mn", "in the search, magnetic Mn₃Ga kept its bulk's structure throughout"], "other_endings": ["in the same DFT with Mn₃Ga ending in MnGa, Mn₂ at 1.8 Å, which ranks 0.39 J/m² behind: contact potential +0.08 eV and work of separation 4.40 J/m², with a bare work function of 4.32 eV for Mn₃Ga and Mn–Mo nearest across (its joined cell's furthest atom, of Mo, moved 0.13 Å)", "in the same DFT with MoP ending in P, Mo at 1.6 Å, which ranks 0.82 J/m² behind: contact potential −1.53 eV and work of separation 3.97 J/m², with a bare work function of 5.75 eV for MoP and Mn–P nearest across (its joined cell's furthest atom, of Mn, moved 0.29 Å)"], "bonding": "shortest distance across 2.53 Å (Mn–Mo, the film's atom first); contacts within 1.17 times their covalent radii and 0.7 Å of both atoms' shortest: Mn–Mo 35.4 per nm² at 2.53–3.01 Å", "magnetism": ["bulk Mn₃Ga is ferrimagnetic, with 3.7 µB on Mn (opposed) and 2.9 µB on Mn and 2.0 µB for each formula unit, which came lowest from 10 collinear starts in VASP's r²SCAN before it was relaxed, by 82 meV for each magnetic atom; longer and non-collinear orders weren't tried, and the real crystal's may differ", "in our DFT code's spheres, which differ from VASP's, its magnetic atoms nearest the interface have 3.4 µB on Mn, against 4.0 µB on Mn at the bare face; inside the slab they have 3.0 to 3.7 µB on Mn", "with spins started as in the bulk, the joined cell has 23.1 µB, and its parts 30.9"], "moments_of_the_structures_atoms_bohr_magnetons": [-0.01, -0.01, -0.01, -0.02, -0.0, -0.07, 0.02, -0.3, -0.01, -0.01, -0.01, -0.01, -0.0, -0.07, 0.02, -0.33, -0.01, -0.01, -0.01, -0.02, -0.01, -0.09, 0.02, -0.42, -0.01, -0.01, -0.01, -0.02, -0.01, -0.09, 0.02, -0.42, -0.01, -0.01, -0.01, -0.01, -0.0, -0.07, 0.02, -0.33, -4.01, 0.05, 2.73, 2.97, -3.64, -0.09, 2.96, 2.97, -3.66, -0.09, 2.8, 2.86, -3.68, -0.09, 3.41, 3.41, -4.01, 0.05, 2.74, 2.97, -3.64, -0.09, 2.96, 2.97, -3.66, -0.09, 2.86, 2.8, -3.68, -0.09, 3.42, 3.41, -4.01, 0.05, 2.74, 2.97, -3.64, -0.09, 2.96, 2.97, -3.64, -0.09, 2.85, 2.85, -3.71, -0.12, 3.42, 3.43], "structure": {"cell_A": [[0.0, 5.593, 0.0], [-8.073, -2.797, 0.0], [0.0, 0.0, 40.32]], "symbols": "P Mo P Mo P Mo P Mo P Mo P Mo P Mo P Mo P Mo P Mo P Mo P Mo P Mo P Mo P Mo P Mo P Mo P Mo P Mo P Mo Mn Ga Mn Mn Mn Ga Mn Mn Mn Ga Mn Mn Mn Ga Mn Mn Mn Ga Mn Mn Mn Ga Mn Mn Mn Ga Mn Mn Mn Ga Mn Mn Mn Ga Mn Mn Mn Ga Mn Mn Mn Ga Mn Mn Mn Ga Mn Mn", "substrate_atoms": 40, "positions_from_the_learned_potential_A": [[-6.46, 1.86, 7.37], [-6.46, -0.0, 8.96], [-6.46, 1.86, 10.55], [-6.46, 0.0, 12.14], [-6.46, 1.86, 13.74], [-6.46, 0.0, 15.32], [-6.46, 1.88, 16.99], [-6.46, -0.01, 18.56], [-3.23, 1.86, 7.37], [-3.23, -0.0, 8.96], [-3.23, 1.86, 10.55], [-3.23, 0.0, 12.14], [-3.23, 1.87, 13.73], [-3.24, -0.0, 15.3], [-3.19, 1.85, 16.91], [-3.28, -0.01, 18.49], [-4.84, -0.93, 7.37], [-4.84, 2.79, 8.96], [-4.84, -0.93, 10.55], [-4.84, 2.8, 12.14], [-4.85, -0.94, 13.73], [-4.85, 2.79, 15.31], [-4.86, -0.94, 16.93], [-4.71, 2.78, 18.49], [-8.07, -0.93, 7.37], [-0.0, 5.59, 8.96], [-8.07, -0.93, 10.55], [0.0, 0.0, 12.14], [-8.07, -0.94, 13.73], [-8.07, 2.79, 15.31], [-8.05, -0.94, 16.93], [-0.13, -0.01, 18.49], [-1.61, 4.66, 7.37], [-1.62, 2.79, 8.96], [-1.61, 4.66, 10.55], [-1.61, 2.8, 12.14], [-1.61, 4.66, 13.73], [-1.6, 2.79, 15.3], [-1.65, 4.65, 16.91], [-1.56, 2.78, 18.49], [-3.76, -0.01, 32.95], [-3.76, 2.79, 32.95], [-2.41, 1.39, 31.17], [-5.11, 1.39, 31.17], [-3.76, 2.79, 29.4], [-3.76, -0.01, 29.4], [-5.11, 1.39, 27.62], [-2.41, 1.39, 27.62], [-3.76, -0.01, 25.84], [-3.76, 2.79, 25.84], [-2.41, 1.39, 24.06], [-5.11, 1.39, 24.06], [-3.76, 2.79, 22.28], [-3.76, -0.01, 22.28], [-5.11, 1.39, 20.5], [-2.41, 1.39, 20.5], [-1.07, 2.79, 32.95], [-1.07, -0.01, 32.95], [-7.8, 1.39, 31.17], [-2.41, 4.19, 31.17], [-1.07, -0.01, 29.4], [-1.07, 2.79, 29.4], [-2.41, 4.19, 27.62], [-7.8, 1.39, 27.62], [-1.07, 2.79, 25.84], [-1.07, -0.01, 25.84], [-7.8, 1.39, 24.06], [-2.41, 4.19, 24.06], [-1.07, -0.01, 22.28], [-1.07, 2.79, 22.28], [-2.41, 4.19, 20.5], [-7.8, 1.39, 20.5], [-6.45, 2.79, 32.95], [-6.45, -0.01, 32.95], [-5.11, -1.4, 31.17], [-7.8, -1.4, 31.17], [-6.45, -0.01, 29.4], [-6.45, 2.79, 29.4], [-7.8, -1.4, 27.62], [-5.11, -1.4, 27.62], [-6.45, 2.79, 25.84], [-6.45, -0.01, 25.84], [-5.11, -1.4, 24.06], [-7.8, -1.4, 24.06], [-6.45, -0.01, 22.28], [-6.45, 2.79, 22.28], [-7.8, -1.4, 20.5], [-5.11, -1.4, 20.5]], "relaxed_positions_A": [[-6.46, 1.86, 7.37], [-6.46, -0.0, 8.96], [-6.46, 1.86, 10.55], [-6.46, 0.0, 12.14], [-6.46, 1.87, 13.72], [-6.46, 0.01, 15.3], [-6.46, 1.88, 16.95], [-6.46, 0.0, 18.45], [-3.23, 1.86, 7.37], [-3.23, -0.0, 8.96], [-3.23, 1.86, 10.55], [-3.23, 0.0, 12.14], [-3.22, 1.87, 13.73], [-3.24, 0.0, 15.31], [-3.18, 1.87, 16.93], [-3.35, -0.01, 18.48], [-4.84, -0.93, 7.37], [-4.84, 2.79, 8.96], [-4.84, -0.93, 10.55], [-4.84, 2.8, 12.14], [-4.85, -0.93, 13.73], [-4.84, 2.79, 15.3], [-4.87, -0.95, 16.9], [-4.78, 2.77, 18.44], [-8.07, -0.93, 7.37], [-0.0, 5.59, 8.96], [-8.07, -0.93, 10.55], [0.0, 0.0, 12.14], [-8.07, -0.93, 13.73], [-8.08, 2.79, 15.3], [-8.04, -0.95, 16.9], [-0.07, -0.03, 18.44], [-1.61, 4.66, 7.37], [-1.62, 2.79, 8.96], [-1.61, 4.66, 10.55], [-1.61, 2.8, 12.14], [-1.62, 4.66, 13.73], [-1.6, 2.8, 15.31], [-1.67, 4.66, 16.93], [-1.5, 2.79, 18.48], [-3.76, -0.01, 32.98], [-3.76, 2.79, 32.98], [-2.42, 1.39, 31.2], [-5.11, 1.39, 31.2], [-3.76, 2.79, 29.42], [-3.76, -0.01, 29.42], [-5.11, 1.39, 27.64], [-2.42, 1.39, 27.64], [-3.76, -0.01, 25.86], [-3.76, 2.79, 25.86], [-2.42, 1.39, 24.09], [-5.11, 1.4, 24.09], [-3.76, 2.8, 22.31], [-3.75, -0.0, 22.36], [-5.11, 1.35, 20.51], [-2.44, 1.41, 20.48], [-1.07, 2.79, 32.98], [-1.07, -0.01, 32.98], [-7.8, 1.39, 31.2], [-2.42, 4.19, 31.2], [-1.07, -0.01, 29.42], [-1.07, 2.79, 29.42], [-2.42, 4.19, 27.64], [-7.8, 1.39, 27.64], [-1.07, 2.79, 25.86], [-1.07, -0.01, 25.86], [-7.8, 1.4, 24.09], [-2.42, 4.19, 24.09], [-1.08, -0.0, 22.31], [-1.09, 2.79, 22.36], [-2.4, 4.21, 20.48], [-7.8, 1.35, 20.5], [-6.45, 2.79, 32.98], [-6.45, -0.01, 32.98], [-5.11, -1.4, 31.2], [-7.8, -1.4, 31.2], [-6.45, -0.01, 29.42], [-6.45, 2.79, 29.42], [-7.8, -1.4, 27.64], [-5.11, -1.4, 27.64], [-6.45, 2.79, 25.86], [-6.45, -0.01, 25.86], [-5.11, -1.41, 24.09], [-7.8, -1.41, 24.09], [-6.45, -0.01, 22.36], [-6.45, 2.79, 22.31], [-7.82, -1.37, 20.49], [-5.09, -1.36, 20.49]], "largest_force_eV_per_A": 0.065}, "run_times": ["structure search with the learned potential PET-MAD and D3 (88 atoms): 113 s on 16 vCPUs (AMD EPYC).", "r²SCAN+rVV10 relaxation of a slab in our DFT code (88 atoms): 4,614 s on 16 vCPUs (Intel Xeon).", "r²SCAN+rVV10 relaxation of a slab in our DFT code (88 atoms): 5,543 s on 16 vCPUs (Intel Xeon).", "r²SCAN+rVV10 single point of a slab in our DFT code, 2 runs (88 atoms): 191 to 426 s each on 60 vCPUs (AMD EPYC, Intel Xeon).", "r²SCAN+rVV10 relaxation of a slab in our DFT code, 6 runs (40 to 88 atoms): 53 to 1,391 s each on 16 vCPUs (Intel Xeon).", "r²SCAN+rVV10 single point of a slab in our DFT code, 4 runs (40 to 48 atoms): 38 to 275 s each on 16 vCPUs (Intel Xeon).", "r²SCAN+rVV10 single point of a slab in our DFT code (88 atoms): 1,118 s on 60 vCPUs (Intel Xeon)."]}